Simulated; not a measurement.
{"property": "XPS core-level shifts at a defect", "host": "bixbyite Y₂O₃", "formula": "Y2O3", "space_group": "Ia-3", "defect": "Hf on a site of Y next to N on a site of O", "symbol": "Hf_Y–N_O(0)", "charge": 0, "series": ["Core-level shifts of N in bixbyite Y₂O₃", "Core-level shifts of Hf in bixbyite Y₂O₃", "Core-level shifts of the host's atoms around a guest on a site of Y next to N on a site of O in bixbyite Y₂O₃"], "method": "Every value is calculated by DFT, and not measured, in the plane-wave PAW program VASP 6.6.1. The cell has 160 sites, on a lattice from r²SCAN in our DFT code, with one mean-value k-point, a cutoff of 410 eV and the PAW files Hf_sv_GW, N, O and Y_sv. The start is the lowest state of this charge in an earlier search of many sites, shapes and spins, in r²SCAN and HSE06. Its relaxation is in the meta-GGA r²SCAN, as a closed shell. That state's bonds, charges and core levels are used to choose at most three atoms, within 5.5 Å of the defect. On that structure, r²SCAN, the screened hybrid HSE06 and the GGA PBEsol give each one's binding energy as the difference of two total energies (ΔSCF), without and with a whole core hole. Its electron leaves the cell, the valence electrons relax, and the atoms and the other core electrons are held. The hole has no spin, and there is no spin–orbit coupling. Such an energy holds a constant of the PAW file, so only its shift is given, from a reference in the same supercell. Our own code aligns each cell with the perfect one by its far atoms' core levels, and takes out the potential of a charged defect's images, as Kumagai and Oba's point charges (Phys. Rev. B 89, 195205) in the crystal's calculated static permittivity. Bader charges are from critic2, with the smooth valence density summed in the whole density's basins, so they can differ from all-electron ones. The warm-ups start from neutral atoms' density, which in a charged cell draws a harmless warning from VASP's mixer (BRMIX).", "definitions": "A positive shift is to a higher binding energy. It's that between two peaks of one sample, with one Fermi level, in the limit of few defects. A defect that moves the Fermi level also moves all the peaks together, which isn't counted. A charged defect's own potential is counted, with no screening by free carriers or by a nearby defect of the other sign. The initial-state part is from the Kohn–Sham core level in the ground state, and the screening part is the rest, which is negative where the electrons screen the hole better than at the reference. The final state is the one that an SCF with a closed shell reached, and there are no satellites, widths or intensities. Few atoms lie beside a dilute defect, so a shift doesn't show that its peak could be seen. A small v is a vacancy.", "lab_check": "This method missed its lab check, whose mark was a mean miss of 25%. On 36 shifts of a host's atom with one or two known bonds changed, r²SCAN's mean miss was 0.63 eV, or 56% of the measured shifts' mean size (59% in HSE06 and 52% in PBEsol). Of the 34 that were measured at 0.3 eV or more, it gave 33 the right sign and 1 almost no shift, but it gave the smaller shift of Si–H in silicon the wrong sign. All are lines of O, C, Si, Ge or As, so no metal's line was checked, and none was measured at a lone defect in a bulk crystal. They are of the same bond at a surface, at an interface or in a film, where its strain, screening and charge differ. Our shift was too large in 13 of the 14 where our defect was charged (mostly O–H), and too small in 15 of the 22 where it was neutral. On 6 shifts between two forms of a guest, mostly in heavily doped or implanted samples, r²SCAN's mean miss was 2.55 eV (89%), with every sign right. Most of that miss is from two shifts in SiO₂ between forms of opposite charge, which it made about 2.5 times too large.", "known_error": "In our tests in r²SCAN, a cell about twice as large moved 35 shifts at 16 charged defects by a mean 0.02 eV (1.5% of their mean size) and at most 0.08, and 12 shifts at 6 neutral ones by a mean 0.04 eV (6%) and at most 0.15, at a deep defect in silicon. A cutoff of 600 eV with harder PAW files for the light elements moved 20 shifts by a mean 0.01 eV (0.7%). Like atoms' core levels in the perfect cells differ by up to 0.04 eV, and mostly by under 0.01, so a shift of under 0.1 eV means little. Searching 61 defects again, with three times the random moves, found a lower state at 7 of their 183 stable charges (4%).", "notes": ["In our tests on a few gas molecules, this PAW file for Hf, with its frozen core, made Hf 4f shifts from the HfO₂ molecule's line about 0.3 eV (19%) larger than all-electron ΔSCF's in PySCF."], "lines": [{"line": "N 1s", "atom": "N1", "which": "the defect's own N", "neighbours_in_r²SCAN": "1 Hf at 2.03 Å and 3 Y at 2.27 to 2.35 Å", "Bader_charge_in_r²SCAN_e": -1.82, "against": "the line of N_O(-1) in the same crystal", "shift_eV": {"r²SCAN": 0.75, "HSE06": 0.78, "PBEsol": 0.7}, "agreement_between_methods": "The three methods agree on the sign. They span 0.08 eV, or 11% of their mean size.", "parts_in_r²SCAN_eV": {"initial_state": 0.7, "screening": 0.05}, "alignment_and_images_included_in_r²SCAN_eV": 0.26, "reference_sites_in_r²SCAN": [{"neighbours": "4 Y at 2.21 to 2.29 Å", "Bader_charge_e": -1.88}]}, {"line": "Hf 4f", "atom": "Hf2", "which": "the defect's own Hf", "neighbours_in_r²SCAN": "1 N at 2.03 Å and 5 O at 2.12 to 2.24 Å", "Bader_charge_in_r²SCAN_e": 2.51, "against": "the line of Hf_Y(+1) in the same crystal", "shift_eV": {"r²SCAN": -0.96, "HSE06": -1.0, "PBEsol": -0.89}, "agreement_between_methods": "The three methods agree on the sign. They span 0.11 eV, or 12% of their mean size.", "parts_in_r²SCAN_eV": {"initial_state": -0.79, "screening": -0.17}, "alignment_and_images_included_in_r²SCAN_eV": -0.24, "reference_sites_in_r²SCAN": [{"neighbours": "6 O at 2.09 to 2.19 Å", "Bader_charge_e": 2.6}]}, {"line": "O 1s", "atom": "O3", "which": "the O whose bonds the defect changes most, or one of several such, which is on or near a site of its own, 2.1 Å from the nearest part of the defect", "neighbours_in_r²SCAN": "1 Hf at 2.12 Å and 3 Y at 2.33 to 2.38 Å", "Bader_charge_in_r²SCAN_e": -1.44, "against": "the line of O in the perfect crystal", "shift_eV": {"r²SCAN": 0.2, "HSE06": 0.21, "PBEsol": 0.19}, "agreement_between_methods": "The three methods agree on the sign. They span 0.02 eV, or 10% of their mean size.", "parts_in_r²SCAN_eV": {"initial_state": 0.25, "screening": -0.05}, "alignment_and_images_included_in_r²SCAN_eV": 0.03, "reference_sites_in_r²SCAN": [{"neighbours": "4 Y at 2.25 to 2.33 Å", "Bader_charge_e": -1.47}]}], "structure_in_r²SCAN": {"shape": "One N lies on a 4-fold site of O, with 1 Hf at 2.03 Å, 3 Y at 2.27 to 2.35 Å and 2 O at 2.81 to 2.82 Å. One Hf lies on a 6-fold site of Y, with 1 N at 2.03 Å and 5 O at 2.12 to 2.24 Å. Those two atoms are 2.03 Å apart. The site of Y that holds Hf is of kind 2 of 2, which has 6 O at 2.25 to 2.33 Å in the perfect crystal.", "largest_force_eV_per_Å": 0.02, "triplet_above_the_closed_shell_at_this_structure_and_k_point_eV": 4.18, "nearest_and_most_shifted_atoms": {"columns": "atom, x, y and z (Å from the defect's middle), Bader charge (e), and initial-state shift (eV; Hf 4f, N 1s, O 1s and Y 3d) from its own site in the perfect crystal, or for one of the defect's own atoms from its reference", "rows": ["N1 -0.724 -0.333 0.632 -1.82 +0.70", "Hf2 0.724 0.333 -0.632 +2.51 -0.79", "O3 -0.289 1.899 -1.644 -1.44 +0.25", "O4 1.855 1.889 0.296 -1.44 +0.23", "O5 2.298 -0.395 -1.992 -1.45 +0.14", "O6 -0.424 -0.854 -2.119 -1.45 +0.17", "O7 2.030 -0.869 0.735 -1.45 +0.12", "Y8 -1.851 0.709 2.307 +2.17 -0.24", "Y9 -1.850 -1.904 -0.635 +2.18 -0.17", "Y10 0.422 -1.903 1.956 +2.17 -0.16", "O11 -0.387 -0.564 3.619 -1.47 -0.09", "O12 -0.384 -3.334 0.377 -1.46 -0.06", "O13 -2.957 1.891 0.728 -1.46 -0.10", "Y14 -1.861 0.696 -2.960 +2.20 +0.07", "Y15 3.418 0.692 1.617 +2.20 +0.07", "Y16 3.429 -1.942 -0.684 +2.21 +0.05"]}, "references": {"Hf_Y(+1)": "One Hf lies on a 6-fold site of Y, with 6 O at 2.09 to 2.19 Å. The site of Y that holds Hf is of kind 2 of 2, which has 6 O at 2.25 to 2.33 Å in the perfect crystal.", "N_O(-1)": "One N lies on a 4-fold site of O, with 4 Y at 2.21 to 2.29 Å."}, "primitive_cell_Å": ["5.3045 5.3045 5.3045", "5.3045 -5.3045 -5.3045", "-5.3045 5.3045 -5.3045"], "supercell_matrix": [[-1, 1, 0], [0, -1, 1], [1, 2, 1]], "nearest_image_Å": 15}, "run_times": ["r²SCAN relaxation in VASP, with core levels and a triplet's single point, 3 runs (160 atoms): 1,226 to 2,861 s each on 16 vCPUs (AMD EPYC, Intel Xeon).", "r²SCAN relaxation of the perfect cell in VASP, with core levels and Bader charges (160 atoms): 566 s on 16 vCPUs (AMD EPYC).", "r²SCAN single point in VASP, and its Bader charges in critic2, 4 runs (160 atoms): 364 to 779 s each on 16 vCPUs (AMD EPYC, Intel Xeon).", "r²SCAN single points without a core hole and with each, in VASP, from a semilocal warm-up, 4 runs (160 atoms): 897 to 2,697 s each on 16 vCPUs (AMD EPYC, Intel Xeon).", "HSE06 single point without a core hole, in VASP, from a semilocal warm-up, 4 runs (160 atoms): 3,527 to 4,526 s each on 16 vCPUs (AMD EPYC, Intel Xeon).", "HSE06 single point with a core hole, in VASP, from a semilocal warm-up, 6 runs (160 atoms): 2,756 to 4,084 s each on 16 vCPUs (AMD EPYC, Intel Xeon).", "PBEsol single points without a core hole and with each, in VASP, from a semilocal warm-up, 4 runs (160 atoms): 484 to 1,050 s each on 16 vCPUs (AMD EPYC, Intel Xeon).", "PBEsol single point without a core hole, in VASP, from a semilocal warm-up (160 atoms): 256 s on 16 vCPUs (AMD EPYC)."]}